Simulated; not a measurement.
{"formula": "Cr(NH3)F3", "space_group": "Aem2", "property": "magnetic ground state among collinear orders", "method": {"name": "r²SCAN+U+rVV10 (U = 1 eV on Cr)", "program": "dft", "known_error": "On oxides and halides with a U in our tests, it told rightly whether a magnet has a net moment or is an antiferromagnet in 158 of 184, missed measured ordered moments by 0.3 μB on average, and gave an order to 10 of 11 that really have none. Its competing phases and elements may have used any of our builds. Put on one zero, their energies agreed within 0.13 meV per atom in nine of ten, but about one magnetic run in fifty ended in another state."}, "notes": ["The moments are spins alone, and a site's is that within a sphere whose radius is about 0.4 of its atom's shortest bond.", "In our tests on five chlorides and bromides, the gap in r²SCAN with a U was up to 1.5 eV too narrow. We have tested no fluoride, whose gap may be several eV too narrow."], "caution": "Some of these results are doubtful; see the notes after them.", "structure": {"cell": {"a": 5.37, "b": 5.388, "c": 9.885}, "sites": [["Cr", "4c", 0.2482, 0.25, 0], ["N", "4c", 0.3057, 0.25, 0.2042], ["H", "4c", 0.4894, 0.25, 0.2318], ["H", "8d", 0.2249, 0.0975, 0.2472], ["F", "4a", 0, 0, 0.0255], ["F", "4b", 0.5, 0, 0.477], ["F", "4c", 0.1934, 0.25, 0.8109]], "relaxed_in": "r²SCAN+U+rVV10 (U = 1 eV on Cr)", "starting_structure": "a guess, made by putting other elements into another crystal's structure, and relaxing or resizing it with learned potentials"}, "values": {"magnetic_order": "antiferromagnetic", "kind_of_order_is_decided_in_this_method": true, "net_moment_μB_per_formula_unit": 0.0, "site_moments_μB": {"Cr": [2.38, -2.38]}, "list_of_orders": [{"order": "the ground state's order (spins opposed in all of the Cr–Cr pairs at 3.78 Å, all at 3.82 Å, none at 5.36 Å, all at 5.62 Å and 1/3 at 5.64 Å)", "energy_meV_per_magnetic_atom": -28}, {"order": "spins opposed in all of the Cr–Cr pairs at 3.78 Å, all at 3.82 Å, none at 5.36 Å, none at 5.62 Å and 2/3 at 5.64 Å", "energy_meV_per_magnetic_atom": -28}, {"order": "spins opposed in none of the Cr–Cr pairs at 3.78 Å, all at 3.82 Å, all at 5.36 Å, none at 5.62 Å and 1/3 at 5.64 Å", "energy_meV_per_magnetic_atom": -15.1}, {"order": "spins opposed in none of the Cr–Cr pairs at 3.78 Å, all at 3.82 Å, all at 5.36 Å, all at 5.62 Å and 2/3 at 5.64 Å", "energy_meV_per_magnetic_atom": -15.1}, {"order": "parallel spins", "energy_meV_per_magnetic_atom": 0}]}, "ground_state": {"method": "r²SCAN+U+rVV10", "program": "dft", "energy_above_hull_meV_per_atom": 0}, "notes_on_the_results": {"notes": ["By their coarse meshes of k-points, the list's energies can be several meV off.", "Spins are opposed in all of the Cr–Cr pairs at 3.79 Å and in all at 3.82 Å. The spins form alternating (100) layers, 2.7 Å apart. The pairs that F bridges at over 140° are Cr–F–Cr at 3.79 Å (165°) and 3.82 Å (166°), all opposed.", "This is the lowest state found from 11 collinear starts. The list's distances and energies, per Cr, are from rougher runs with fewer k-points, on the structure relaxed from parallel spins. With the two compared states relaxed and with the full k-points, this state lies 30 meV per Cr below parallel spins. The list leaves out further states, from −14.2 up."]}}